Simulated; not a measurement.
{"formula": "Pt12AgSb3", "space_group": "P4/mmm", "property": "plasma frequency and Fermi velocity", "method": {"name": "r²SCAN", "program": "The DFT code and BoltzTraP2 26.3.1", "known_error": "In our tests on 28 metals, its plasma frequencies missed the measured ones by 13% in the median and were mostly too high, most of all in the magnets Fe and FeSn, at 1.7 and 2.6 times the measured."}, "notes": ["BoltzTraP2 interpolated the bands from 207 irreducible k-points. The sums over the Fermi surface are at 300 K, without spin–orbit coupling. The plasma frequency is Drude's, unscreened. All electrons are taken to have one mean free path λ, which isn't calculated. Correlations that make electrons heavier are left out."], "values": {"plasma_frequency_eV": 2.2, "rms_fermi_velocity_1e5_m_per_s": 2.79, "resistivity_times_mean_free_path_1e-16_ohm_m2": 31.1, "lowest_plasma_frequency_eV": 1.99, "highest_plasma_frequency_eV": 2.3, "resistivity_times_mean_free_path_along_best_axis_1e-16_ohm_m2": 30.0, "resistivity_times_mean_free_path_along_worst_axis_1e-16_ohm_m2": 33.5}, "structure": {"cell": {"a": 4.033, "c": 16.165}, "sites": [["Pt", "1a", 0, 0, 0], ["Pt", "1b", 0, 0, 0.5], ["Pt", "2g", 0, 0, 0.2564], ["Pt", "4i", 0, 0.5, 0.1225], ["Pt", "4i", 0, 0.5, 0.3771], ["Ag", "1c", 0.5, 0.5, 0], ["Sb", "1d", 0.5, 0.5, 0.5], ["Sb", "2h", 0.5, 0.5, 0.2341]], "relaxed_in": "r²SCAN", "starting_structure": "a calculated one from the Alexandria database"}, "ground_state": {"method": "r²SCAN", "program": "dft", "energy_above_hull_meV_per_atom": 66, "magnetic_order": "none"}, "notes_on_the_results": {"notes": ["The plasma frequency is 2.30 eV in the ab plane and 1.99 along c, with a root mean square of 2.20. On their own k-mesh, these sums have 0.39 states per eV and atom at the Fermi level.", "The resistivity times λ is 30.0 × 10⁻¹⁶ Ω m² in the ab plane and 33.5 along c, with a harmonic mean of 31.1."]}, "run_times": {"this_property": ["r²SCAN single point with band energies, 5 runs (16 atoms, 196 k-points): from 12 s (bands at 40 k-points) to 64 s (bands at 320 k-points) on 16 vCPUs (Intel Xeon), summing to 2.7 min.", "BoltzTraP2, band interpolation and Boltzmann transport, 3 runs (16 atoms, 12 bands): from 3 s (40 irreducible k-points) to 5 s (207 irreducible k-points) on 4 vCPUs (Intel Xeon), summing to 11 s.", "Together these used 44 vCPU-minutes."]}}